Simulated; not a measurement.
{"formula": "KRhF5", "space_group": "Imma", "property": "refractive index and optical absorption", "method": {"name": "r²SCAN by independent particles, moved to HSE06's gap, without excitons, local fields, phonons or spin–orbit coupling", "program": "dft", "known_error": "We have no test on magnets, and in our tests on 54 other crystals with direct gaps over 1.2 eV, it missed the refractive index measured below the gap by 3% on average."}, "notes": ["The onsets share the error of HSE06's gap. In our one test on a magnet of a 4d or 5d metal HSE06's gap was about 2 eV wider than the measured one, and in 44 magnetic insulators of 3d metals it missed by 0.7 eV on average.", "Coordinates of k are in the reciprocal axes of the conventional cell.", "The remaining notes are on the crystal's structure and ground state.", "r²SCAN can choose the wrong magnetic order, or give one to a crystal that really has none."], "caution": "Some of these results are doubtful; see the notes after them.", "structure": {"cell": {"a": 7.459, "b": 7.807, "c": 7.681}, "sites": [["K", "4e", 0, 0.25, 0.7186], ["Rh", "4c", 0.25, 0.25, 0.25], ["F", "4e", 0, 0.25, 0.338], ["F", "8g", 0.25, 0.0077, 0.25], ["F", "8i", 0.194, 0.25, 0.0105]], "relaxed_in": "r²SCAN", "starting_structure": "a calculated one from the Alexandria database"}, "values": {"refractive_index_at_long_wavelengths": 1.66, "electronic_permittivity": 2.75, "refractive_index_at_589_nm": 1.71, "refractive_index_at_589_nm_by_polarisation": {"along a": 1.68, "along b": 1.72, "along c": 1.73}, "birefringence_at_long_wavelengths": 0.051, "birefringence_at_589_nm": 0.043, "abbe_number": null, "onset_of_direct_absorption_at_1_per_μm_eV": 3.17, "onset_above_band_gap_eV": 0.47, "onset_of_direct_absorption_at_10_per_μm_eV": 3.35, "direct_absorption_at_589_nm_per_μm": 0, "efficiency_of_an_ideal_solar_cell_0.5_μm_thick_by_direct_absorption_percent": 2.3}, "ground_state": {"method": "r²SCAN", "program": "dft", "energy_above_hull_meV_per_atom": 15, "magnetic_order": "antiferromagnetic"}, "notes_on_the_results": {"notes": ["Every transition is moved up by 1.80 eV, which makes the least direct gap 2.73 eV, as in HSE06. The band gap in HSE06 is 2.70 eV, and without phonons nothing is absorbed between the two.", "The transition across r²SCAN's least direct gap, at a point near k = (0, 0, 0.53), is forbidden or nearly so: its Kane energy 2|p|²/m is under 0.01 eV. No transition at that point up to 3.0 eV higher has a mean Kane energy of 1 eV.", "Direct absorption that is under 1 per μm, but can still matter in a thick piece, begins at the least direct gap of 2.73 eV.", "Some polarisation reaches 1 per μm at 3.17 eV, and each has done so by 3.33 eV. But they don't all reach it at once until 4.52 eV. By axis, it is first reached at 3.17 eV along a, 3.17 eV along b and 3.32 eV along c.", "Up to 10 eV, the mean ε₂, smoothed by 0.1 eV, has 6 peaks, of which the lowest in energy and the most prominent are 1.0 at 3.4 eV, 1.1 at 4.0 eV, 4.4 at 5.1 eV and 5.9 at 8.8 eV.", "The mean index rises by 0.0507 from 656 to 486 nm, for an Abbe number of 14.0, which doesn't count, since the crystal absorbs at or near those wavelengths.", "Sunlight (AM1.5G) offers 4.0 mA/cm² above the band gap of 2.70 eV, of which a film 500 nm thick on a mirror, with no reflection at its front, absorbs 1.0. With only the radiative loss of a perfect absorber with that gap, a film's efficiency would be 2.3%. That is as uncertain as the absorption near the edge.", "The shift exceeds the gap that it corrects, so the strength of the absorption near the edge is uncertain. Where that absorption is strong, the index is uncertain too, even at long wavelengths. In a magnet one shift for all transitions is crude, and those within an ion's own shell, which colour many such crystals, are missing.", "The remaining notes are on the crystal's structure and ground state.", "The crystal lies 15 meV per atom above another structure of this formula, one built by analogy in space group P2_12_12_1.", "Without a U, the gap in r²SCAN of a compound with moments on an open d shell can be several times too narrow.", "The ground state leaves out spin–orbit coupling, which is strong on Rh, and can change or remove the moments, and with them the order and any gap."]}, "run_times": {"this_property": ["HSE06 single point with band energies (14 atoms, 32 k-points, bands at 1 k-point, spin-polarised): 39 s on 16 vCPUs (Intel Xeon).", "r²SCAN single point with independent-particle optics (14 atoms, 192 k-points, 48-point k-mesh for the optics, 118 bands, k·p interpolation between the k-points, spin-polarised): 2.2 min on 16 vCPUs (Intel Xeon).", "r²SCAN single point with independent-particle optics (14 atoms, 192 k-points, 1 k-point for the optics, 29 empty bands, spin-polarised): 44 s on 16 vCPUs (Intel Xeon).", "Together these used 58 vCPU-minutes."]}}